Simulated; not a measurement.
{"formula": "BaAg2SnTe4", "space_group": "I222", "property": "band gap", "method": {"name": "HSE06, without phonons or spin–orbit coupling, but for the values that name the coupling", "program": "dft", "known_error": "In our tests HSE06 closed several narrow gaps, of up to 0.3 eV, and an optical one of 0.75 eV. A zero can also be false where the real crystal has a lower symmetry."}, "notes": ["The calculation keeps the crystal's symmetry, so it could miss a gap that needs orbitals or charges to order, or atoms to pair.", "The change that spin–orbit coupling makes to the gap is from HSE06 made self-consistent with it.", "A gap that the coupling opens usually lies between inverted bands.", "The remaining notes are on the crystal's structure and ground state.", "r²SCAN+rVV10 puts Cu's and Ag's filled d levels too high, so such a compound's gap is typically 0.6 to 1.1 eV too narrow, and can close."], "caution": "The crystal's structure or ground state is in some doubt; see the notes after the results.", "structure": {"cell": {"a": 7.592, "b": 8.044, "c": 8.778}, "sites": [["Ag", "4i", 0, 0, 0.3318], ["Ba", "2b", 0.5, 0, 0], ["Sn", "2d", 0, 0.5, 0], ["Te", "8k", 0.2117, 0.2999, 0.1785]], "relaxed_in": "r²SCAN+rVV10", "starting_structure": "a calculated one, made by putting other elements into a structure from the Materials Project or the Crystallography Open Database and relaxing it with the learned potential PET-OMat"}, "values": {"band_gap_eV": 0.0, "band_gap_with_spin_orbit_eV": 0.19}, "ground_state": {"method": "r²SCAN+rVV10", "program": "dft", "energy_above_hull_meV_per_atom": 35, "band_gap_eV": 0.0, "band_gap_with_spin_orbit_eV": 0.0, "magnetic_order": "none"}, "notes_on_the_results": {"notes": ["The bands touch, cross or nearly do, so any gap is under 0.05 eV.", "The band edges aren't followed once the gap has closed, so how far the bands overlap or have crossed is unknown.", "The remaining notes are on the crystal's structure and ground state.", "Another structure of this formula, one from our own calculations in space group Ama2, lies 19 meV per atom below the crystal."]}, "run_times": {"this_property": ["HSE06 single point with band energies (8 atoms, 4×4×4 k-mesh, bands at 6 k-points): 1.8 min on 16 vCPUs (AMD EPYC).", "HSE06 single point (8 atoms, 4×4×4 k-mesh): 43 s on 16 vCPUs (AMD EPYC).", "HSE06+SOC single point with band energies, 4 runs (8 atoms, 4×4×4 k-mesh): from 3.9 min (bands at 4 k-points) to 9.0 min (bands at 15 k-points) on 32 vCPUs (AMD EPYC), summing to 23 min.", "Together these used 13 vCPU-hours."]}}